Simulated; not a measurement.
{"formula": "LaFePoO6", "space_group": "P-31c", "property": "relaxed structure and formation energy", "method": {"name": "r²SCAN+U (U = 2.5 eV on Fe)", "program": "our DFT code", "known_error": "On oxides and halides with a U in our tests, it missed measured formation enthalpies by 0.03 eV per atom and volumes by 1% on average."}, "notes": ["DFT took every step of the relaxation. No distortion of lower symmetry was looked for, except any that an order of spins or orbitals brings, so the crystal may be unstable against one.", "The values with spin–orbit coupling rest on a further run, with no atom moved and the spins started along c. All the others leave it out. In our tests on six compounds, our DFT code and VASP differed by 0.01 eV per atom on average in the coupling's effect on the formation energy.", "The hull is built from a list of measured and predicted phases of these elements, in the same method. Most of those were relaxed by a learned potential and then loosely by DFT, which in a few left the potential's cell as it was.", "The energies of the metals with a U, and of O₂, F₂ and Cl₂, each have a shift that is fitted to measured formation enthalpies.", "The density takes Po's mass number as 209.", "Our list of phases has no other structure of this formula, so none was compared.", "Nearly all the compounds of Po from which the hull is built are copies of like elements' compounds, so a missing competing phase is likelier than usual.", "Polonium has no stable isotope, so this crystal is radioactive.", "Its gap is called direct or indirect in the zone of the magnetic cell, which is twice as large as the crystal's primitive cell and folds its bands.", "In our tests on oxides, the gap in r²SCAN with a U missed measured ones by 0.5 eV on average, and was about as often too wide as too narrow.", "r²SCAN+U can choose the wrong magnetic order, or give one to a crystal that really has none."], "values": {"formation_energy_eV_per_atom": -1.94, "energy_above_hull_meV_per_atom": 38, "band_gap_eV": 1.72, "gap_is_direct": false, "least_direct_gap_eV": 1.84, "density_g_per_cm3": 6.43, "volume_Å3_per_atom": 14.34, "magnetic_order": "antiferromagnetic", "kind_of_order_is_decided_in_this_method": true, "net_moment_μB_per_formula_unit": 0.0, "formation_energy_with_spin_orbit_eV_per_atom": -1.86, "band_gap_with_spin_orbit_eV": 1.76, "dimensions_of_bonding": 3, "is_polar": false, "nearest_neighbours_Å": {"Fe–O": 2.03, "Po–O": 2.04, "La–O": 2.46}, "neighbours": {"La": "6 O at 2.46 Å [LaO₆ octahedron]", "Fe": "6 O at 2.03 Å [FeO₆ octahedron, angles 82 to 95°]", "Po": "6 O at 2.04 Å [PoO₆ octahedron, angles 81 to 95°]", "O": "1 Fe at 2.03 Å, 1 Po at 2.04 Å (Fe–O–Po 98°) and 1 La at 2.46 Å"}, "shortest_distances_of_other_pairs_Å": {"Fe–Po": 3.08}, "lowest_mixture_of_other_formulas": [{"formula": "LaFeO3", "space_group": "Pnma", "share_of_atoms": 0.556, "formation_energy_eV_per_atom": -2.848, "structure_is_from": "the Materials Project"}, {"formula": "PoO2", "space_group": "Pbca", "share_of_atoms": 0.333, "formation_energy_eV_per_atom": -1.189, "structure_is_by_analogy": true}, {"formula": "O2", "share_of_atoms": 0.111}], "energy_above_that_mixture_meV_per_atom": 38}, "structure": {"cell": {"a": 5.338, "c": 10.458}, "sites": [["La", "2b", 0, 0, 0], ["Fe", "2c", "1/3", "2/3", 0.25], ["Po", "2d", "2/3", "1/3", 0.25], ["O", "12i", -0.0015, 0.3673, 0.6418]], "relaxed_in": "r²SCAN+U (U = 2.5 eV on Fe)", "before_relaxation": {"source": "a guess, made by putting other elements into another crystal's structure, with its cell estimated from like compounds, by learned potentials and a fit to DFT's volumes", "left_out_as_compressed": true, "compared_with": "the relaxed cell, which is over 3% larger"}}, "notes_on_the_results": {"notes": ["Through its 6 O, La shares corners with 6 Fe and 6 Po. Through its 6 O, Fe shares edges with 3 Po, and corners with 6 La. Through its 6 O, Po shares edges with 3 Fe, and corners with 6 La.", "The formation energy is relative to double hcp La, Fe's fitted energy, simple cubic Po and O₂'s fitted energy.", "The PoO₂ in the mixture lies 73 meV per atom below a measured form, which is in space group Fm-3m (COD 1534201).", "The relaxed crystal is itself among the listed phases, one built by analogy with a form of LaFeTeO₆.", "Occupations of the d shells' natural orbitals, out of 1 for each spin, with U = 2.5 eV on Fe: Fe, majority 1.00 × 2, 0.99 × 3 and minority 0.26 × 2, 0.09 × 2, 0.07."]}, "run_times": {"relaxation_and_ground_state": ["Our DFT code, r²SCAN+U single point, 7 runs (18 atoms): from 18 s (48 k-points, light settings) to 54 s (96 k-points, spin-polarised, light settings) on 4 vCPUs (Intel Xeon), summing to 4.7 min.", "Our DFT code, r²SCAN+U single point, 7 runs (spin-polarised): from 13 s (18 atoms, 192 k-points) to 54 s (36 atoms, 48 k-points, light settings) on 16 vCPUs, summing to 3.2 min.", "Our DFT code, r²SCAN+U relaxation, 3 runs (18 atoms, spin-polarised): from 12 s (75 k-points, 2 steps) to 1.8 min (48 k-points, 8 steps) on 16 vCPUs, summing to 3.0 min.", "Our DFT code, r²SCAN+U search for the lowest filling of the orbitals (18 atoms, 12 k-points, spin-polarised, light settings): 33 s on 4 vCPUs (Intel Xeon).", "Our DFT code, r²SCAN+U single point with band energies, 5 runs (36 atoms, spin-polarised): from 22 s (12 k-points, bands at 14 k-points) to 2.2 min (96 k-points, bands at 15 k-points) on 16 vCPUs, summing to 5.9 min.", "Our DFT code, r²SCAN+U+SOC single point with band energies (36 atoms, 12 k-points, bands at 14 k-points): 3.2 min on 16 vCPUs (AMD EPYC).", "Together these used 4.4 vCPU-hours."]}}